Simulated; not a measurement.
{"formula": "Sc4Ga3Sn", "space_group": "Pmm2", "property": "orbital make-up of the electronic states", "method": {"name": "r²SCAN, with Löwdin's projections of the states", "program": "our DFT code", "known_error": "In our tests on 61 crystals, our DFT code and VASP agreed within 0.05 eV on a centre and 1 point on a share nine times in ten, but another choice of orbitals often changes a share by 10 to 60% of itself, and typically moves a centre by 0.1 eV, or by 0.3 for an early metal's d and 0.7 for a metal's p."}, "notes": ["Our DFT code projects the states on free atoms' orbitals, made orthogonal by Löwdin's method, and our own script averages over energy, so counts and shares are approximate.", "A shell's centre is the mean energy of the middle 80% of its filled states, over all its element's atoms, and its marks are the means around their 10% and 90% points. Its count includes its share of the bonds, so a formally empty shell has one too.", "Energies are from the Fermi level, and states are counted down to −17 eV. A shell may have gaps between its marks, so its centre is a mean and needn't be a level. Weight in a distant band can pull a mark far out, and the centre too.", "Densities of states are of both spins, and are converged to about 5%, except beside narrow peaks and in dips. Those at the Fermi level are averaged over about 0.1 eV, so beside a steep edge they take in its tail.", "The rest of the states lies in shells that aren't named, such as most elements' outer s, or in no orbital, as between the atoms. Most metals' empty p shells aren't projected on, so their neighbours' counts and shares take in part of that weight.", "The d shell of Sc is wide enough to take in part of the neighbours' states, so its weight in the filled states and at the Fermi level can be too high.", "These states are calculated without spin–orbit coupling, which would split Sn 5p."], "values": {"filled_shells": {"Sc 3d": {"electrons_per_atom": 1.8, "centre_eV": -1.42, "lower_mark_eV": -5.0, "upper_mark_eV": -0.2}, "Ga 4s": {"electrons_per_atom": 1.2, "centre_eV": -6.32, "lower_mark_eV": -8.9, "upper_mark_eV": -2.8}, "Ga 4p": {"electrons_per_atom": 2.6, "centre_eV": -2.21, "lower_mark_eV": -6.2, "upper_mark_eV": -0.6}, "Sn 5s": {"electrons_per_atom": 1.3, "centre_eV": -7.86, "lower_mark_eV": -9.7, "upper_mark_eV": -4.3}, "Sn 5p": {"electrons_per_atom": 3.1, "centre_eV": -2.73, "lower_mark_eV": -6.1, "upper_mark_eV": -1.0}}, "states_at_the_fermi_level_per_eV_per_atom": 0.79, "mean_states_per_eV_per_atom_in_ranges_from_the_fermi_level": {"−1.5 to 0 eV": 0.72, "−0.3 to 0 eV": 0.75, "0 to 0.3 eV": 0.68, "0 to 1.5 eV": 0.61}, "shares_at_the_fermi_level_percent": {"Sc 3d": 75, "Ga 4p": 17, "Sn 5p": 3, "Ga 4s": 1, "the rest": 5}, "states_at_the_fermi_level_per_eV_per_atom_of_its_element": {"Sc 3d": 1.17, "Ga 4s": 0.012, "Ga 4p": 0.35, "Sn 5s": 0.009, "Sn 5p": 0.21}}, "structure": {"cell": {"a": 3.927, "b": 4.121, "c": 10.338}, "sites": [["Sc", "1a", 0, 0, 0], ["Sc", "1b", 0, 0.5, 0.4906], ["Sc", "1c", 0.5, 0, 0.7125], ["Sc", "1d", 0.5, 0.5, 0.2279], ["Ga", "1a", 0, 0, 0.2771], ["Ga", "1b", 0, 0.5, 0.7613], ["Ga", "1c", 0.5, 0, 0.4365], ["Sn", "1d", 0.5, 0.5, 0.9406]], "relaxed_in": "r²SCAN", "starting_structure": "a calculated one from the Alexandria database"}, "ground_state": {"method": "r²SCAN", "program": "our DFT code", "energy_above_hull_meV_per_atom": 27, "magnetic_order": "none"}, "notes_on_the_results": {"notes": ["Within 1.5 eV of the Fermi level the density of states, per eV and atom and averaged over about 0.1 eV, is highest (0.89) at −1.20 eV. Within 1.5 eV of the Fermi level it is lowest (0.48) at −0.40 eV."]}, "run_times": {"this_property": ["Our DFT code, r²SCAN single point with density of states (8 atoms, 324 k-points, 1,904-point k-mesh for the density of states): 22 s on 16 vCPUs (AMD EPYC)."]}}